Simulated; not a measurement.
{"formula": "Ba3Au3Zn8", "space_group": "Immm", "property": "Mössbauer parameters", "of": {"nucleus": "197Au"}, "method": {"name": "r²SCAN", "program": "dft", "known_error": "Those of linear gold(I) were 11 to 38% too small, and those of square-planar gold(III) up to 1.9 mm/s off, most of all where the measured one is near zero."}, "notes": ["Spin–orbit coupling is left out, which can move the gradients at and beside Au. In our tests it moved some heavy elements' by next to nothing, and Bi's in Bi₂Se₃ by over half.", "The line was fitted to shifts from −1.47 to +2.45 mm/s, so one outside that range may be further off."], "caution": "The crystal's structure or ground state is in some doubt; see the notes after the results.", "values": {"sites": {"Au1": {"isomer_shift_mm_per_s": null, "quadrupole_splitting_mm_per_s": -4.37, "Vzz_1e21_V_per_m2": -39.7, "asymmetry": 0.49, "Vzz_axis": "along b"}, "Au2": {"isomer_shift_mm_per_s": null, "quadrupole_splitting_mm_per_s": 3.7, "Vzz_1e21_V_per_m2": 34.8, "asymmetry": 0.07, "Vzz_axis": "along b"}}}, "structure": {"cell": {"a": 4.47, "b": 11.552, "c": 12.749}, "sites": [["Ba", "2a", 0, 0, 0], ["Ba", "4i", 0, 0, 0.3201], ["Au", "2d", 0.5, 0, 0.5], ["Au", "4h", 0, 0.275, 0.5], ["Zn", "8l", 0, 0.2834, 0.102], ["Zn", "8l", 0, 0.2977, 0.2992]], "relaxed_in": "r²SCAN", "starting_structure": "a guess, made by putting other elements into a known structure and scaling its cell"}, "ground_state": {"method": "r²SCAN", "program": "dft", "energy_above_hull_meV_per_atom": 77, "magnetic_order": "none"}, "notes_on_the_results": {"notes": ["The parameters are for atoms at rest. Velocities are for the γ ray of 77.3 keV. The splitting has the sign of eQVzz, for the ground level's tabulated quadrupole moment Q of +547 mb (Stone, IAEA, INDC(NDS)-0833, 2021). A site's number counts its element's sites in the structure's order.", "At Au1 the isomer shift comes out as +7.25 mm/s.", "At Au2 the isomer shift comes out as +4.31 mm/s.", "By Löwdin's projections in the DFT code, Au1's d orbitals hold 9.72 electrons, and dxy + dx²−y² − (dxz + dyz)/2 − dz² is −0.02, with z along the axis of Vzz; Au2's d orbitals hold 9.74 electrons, and dxy + dx²−y² − (dxz + dyz)/2 − dz² is −0.04, with z along the axis of Vzz. These counts move charge from anions to cations, so they compare only between sites with like neighbours, and to about 0.03 electron. A positive imbalance makes Vzz more positive, but uneven p orbitals, which aren't counted, often outweigh it.", "The isomer shift is against a source in Pt, from the density at the nucleus by a straight line that is fitted to the measured shifts of 12 sites. It misses those by nearly a fifth of their range, so the shift isn't given as a value.", "The remaining notes are on the crystal's structure and ground state.", "The crystal's relaxation moved far from the starting structure."]}, "run_times": {"this_property": ["r²SCAN single point with electric field gradients (14 atoms, 640 k-points): 1.7 min on 4 vCPUs (Intel Xeon).", "r²SCAN single point with electric field gradients on a coarser k-mesh as a check (14 atoms, 288 k-points): 63 s on 4 vCPUs (Intel Xeon).", "r²SCAN single point (14 atoms, 288 k-points): 19 s on 16 vCPUs (AMD EPYC).", "Together these used 16 vCPU-minutes."]}}